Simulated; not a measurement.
{"material": "amorphous SiO₂/largely crystalline HfO₂ with an oxide layer of 50% Al and 50% Tm", "family": "dipole layers between amorphous silica and largely crystalline hafnia", "design": {"dopant": "Tm", "codopant": "Al", "share": 50}, "added_cations_1e14_per_cm2": {"Al": 3.63, "Tm": 3.63}, "method": "Learned potentials made this structure. NEP89 quenched the two films, and PET-MAD relaxed them, and then, with every mass set to 25 u, melted the middle of the stack at 5000 K, held it at 3200 K for 4.5 ps, cooled it to 1400 K in 9 ps and then to 100 K, and relaxed it. r²SCAN in our DFT code at 500 eV (PAW, Γ point, dipole correction) then relaxed it for up to 12 steps, towards 0.12 eV/Å. Atoms tagged 0 stayed where the potentials put them, and those tagged 2 moved as one body. The undoped stacks' and crystalline oxides' values were calculated beforehand in our DFT code, with the same PAW files. A threshold shift is the vacuum step of a blank, which is the same stack with a layer of HfO₂, less this stack's. The learned potential is poor for open 4f shells, so it melted Lu in place of Tm, and only the DFT relaxation tells the two apart. There Tm is trivalent, with its 4f electrons held in the core, so their levels are left out of the gap.", "check_against_measurements": "This method missed its check: for six elements, differences between mean shifts were 0.32 V off, where 0.25 was allowed and predicting no change gives 0.44. That supports a large change's direction, and not its size. The other quantities are unchecked. Measured with Al alone, in other stacks: +40 mV for each 10¹⁴/cm² (Suarez-Segovia et al., IEEE Electron Device Letters), and +0.12 V for 0.56 nm of its oxide (Zheng et al., IEEE Transactions on Electron Devices, 2022). No measured shift was compared for Tm.", "limits": "There is no silicon channel, gate metal or fixed charge, and the layer was put at the interface by hand. The potentials have no explicit long-range electrostatics. PET-MAD's energies favour large dipoles more than r²SCAN's do, so it probably exaggerates differences between layers. The slab's free faces can set its gap. The melt's height is fixed by an assumed volume for each oxide, which the added thickness mostly repeats.", "note": "This is one small glass. Its step scatters from glass to glass by 0.6 to 1.2 V, depending on the layer, so only the mean of many is a prediction. A state's shares are as our DFT code divides it among the atoms, and another division would give other shares.", "caution": "Some of these results are doubtful; see the notes after them.", "zero_of_the_shifts": "The blank only adds HfO₂ to HfO₂, which should shift nothing, yet its vacuum step lies 0.26 ± 0.05 V from that of the stack with no layer, for an unknown cause. So the zero of these shifts is unsure by about that much, and those from the blank were mostly more negative than the measured ones. This layer's mean shift is negative from the blank and positive from the stack with no layer, so the calculation doesn't show which way it moves a threshold.", "threshold_shift_of_all_cells_V": {"mean": -0.088, "standard_error": 0.086, "cells": 127, "mean_from_the_stack_with_no_layer": 0.173}, "r2SCAN": {"vacuum_step_hafnia_less_silica_eV": -1.202, "slab_gap_eV": 4.034, "highest_filled_state_shares": {"O": 0.93, "Si": 0.0, "Hf": 0.07, "Tm": 0.0, "Al": 0.0}, "lowest_empty_state_shares": {"O": 0.39, "Si": 0.0, "Hf": 0.61, "Tm": 0.0, "Al": 0.0}, "threshold_shift_V": 0.435, "largest_force_left_eV_per_angstrom": 0.1, "dopants": {"Al": {"effective_coordination_number": 4.41, "oxygen_bond_angstrom": 1.799, "share_of_its_oxygens_on_Si": 0.36, "share_of_its_oxygens_on_Hf": 0.57}, "Tm": {"effective_coordination_number": 5.08, "oxygen_bond_angstrom": 2.225, "share_of_its_oxygens_on_Si": 0.71, "share_of_its_oxygens_on_Hf": 0.21}}, "Si_O_Si_bridges": 40, "oxygens_on_one_Si": 16, "O_O_bonds": 0}, "structure_from_the_learned_potentials": {"cell_angstrom": [10.5, 10.5, 29.0], "elements": "O Si Si O O Si Si O O Si O O O O O O Si Si O O O O O Si O O O O O Si O O Si Si Si O O O O O Si O Si O O Si O Si O O O O O O Si Si Si O Si O Si O O O O O Si Si Si O O O O O Hf O O O O O Hf O Hf O Hf O O O O Hf O O O O O Hf O Hf Hf O Hf O O Hf Hf O O O O Hf O O Hf O O Hf Hf O Hf Hf O Hf Hf O O O Hf O O O O Hf O Hf O O Hf Hf O O O O O O Tm O Al Tm O O O O O O O O O O Tm Al O Al Tm Al", "tags": "10001001011011011111001100001111101001110010110010011001110010110010011122221221212122121122222112222121121211221221121211111121211221122211111111111111111111111111", "positions_angstrom": [[9.955, 4.204, 9.749], [0.858, 0.258, 6.71], [0.683, 7.931, 6.362], [0.767, 7.976, 7.993], [3.627, 0.656, 15.813], [5.648, 7.048, 6.617], [1.409, 3.101, 6.776], [6.473, 7.693, 11.937], [6.904, 7.275, 5.565], [1.978, 2.301, 12.058], [8.647, 0.899, 19.692], [8.52, 2.298, 8.238], [3.516, 2.279, 11.497], [6.471, 10.224, 12.283], [2.857, 6.079, 8.082], [1.302, 1.093, 12.93], [3.064, 8.15, 10.928], [5.254, 1.208, 15.7], [10.421, 9.107, 10.38], [2.397, 8.864, 9.678], [10.346, 3.455, 6.517], [1.143, 9.414, 5.828], [5.818, 1.852, 14.375], [0.222, 7.98, 11.572], [4.306, 6.373, 5.961], [8.108, 4.556, 7.016], [7.948, 8.412, 7.649], [8.141, 2.042, 5.765], [8.092, 1.99, 10.816], [7.36, 2.433, 9.494], [8.582, 5.09, 11.993], [3.677, 6.694, 10.512], [4.801, 3.02, 10.715], [8.178, 8.204, 6.029], [5.969, 9.077, 11.21], [1.36, 10.481, 8.233], [1.685, 6.778, 5.835], [1.002, 2.385, 10.78], [6.407, 9.351, 9.676], [9.294, 2.228, 13.53], [8.206, 0.493, 6.318], [6.148, 6.028, 7.765], [9.604, 8.699, 14.397], [6.993, 0.261, 7.413], [7.382, 4.506, 14.37], [0.015, 1.209, 13.974], [1.627, 2.932, 8.362], [8.802, 3.104, 6.842], [4.077, 8.613, 14.728], [5.395, 8.51, 7.346], [6.852, 3.969, 9.268], [9.809, 10.275, 14.174], [4.261, 4.239, 9.752], [9.749, 0.4, 6.833], [2.838, 5.842, 6.488], [0.949, 3.575, 9.71], [9.263, 5.464, 10.542], [10.385, 6.573, 10.876], [6.639, 9.308, 8.082], [1.596, 1.596, 6.142], [2.296, 4.643, 14.109], [2.412, 4.269, 6.203], [4.329, 9.028, 11.429], [5.717, 1.938, 9.855], [9.667, 7.594, 5.839], [8.064, 9.692, 5.324], [3.203, 5.462, 9.573], [0.899, 9.18, 9.084], [7.376, 5.182, 8.334], [8.25, 6.062, 9.401], [1.691, 3.619, 12.992], [1.846, 4.836, 10.164], [4.684, 6.614, 21.865], [4.354, 8.363, 23.676], [3.206, 10.114, 23.25], [7.163, 4.864, 23.63], [6.109, 1.857, 19.942], [9.607, 8.367, 23.673], [7.206, 10.117, 21.67], [8.068, 8.374, 14.943], [0.542, 1.364, 22.144], [8.333, 8.254, 18.834], [5.799, 4.863, 22.151], [0.6, 8.588, 19.765], [3.209, 3.113, 23.248], [1.911, 4.869, 23.626], [2.932, 1.452, 18.704], [7.212, 6.608, 21.668], [5.919, 10.16, 15.794], [2.201, 10.142, 19.458], [4.682, 3.114, 21.857], [4.68, 10.117, 21.865], [9.933, 6.617, 21.86], [1.909, 1.364, 23.616], [9.606, 4.869, 23.676], [1.819, 6.879, 19.562], [5.791, 7.947, 19.912], [8.462, 6.614, 23.253], [5.797, 1.366, 22.155], [9.604, 1.36, 23.672], [8.46, 3.115, 23.258], [0.887, 1.167, 20.146], [1.956, 3.118, 21.664], [1.965, 1.447, 16.782], [5.316, 3.153, 18.714], [7.212, 3.114, 21.672], [3.464, 6.525, 18.502], [9.932, 3.118, 21.868], [3.484, 3.933, 19.049], [1.683, 2.945, 19.543], [9.926, 10.114, 21.855], [7.165, 8.364, 23.622], [10.039, 4.712, 18.093], [1.956, 10.111, 21.663], [1.961, 6.614, 21.663], [8.13, 2.744, 19.782], [7.073, 4.703, 16.39], [4.351, 1.368, 23.676], [7.423, 8.533, 16.996], [3.208, 6.613, 23.251], [1.002, 4.975, 19.927], [3.168, 4.892, 17.205], [7.206, 6.498, 19.549], [5.766, 3.59, 11.921], [8.79, 5.217, 19.526], [0.879, 0.057, 17.791], [0.547, 4.868, 22.149], [7.378, 6.412, 17.344], [1.913, 8.366, 23.62], [10.069, 2.969, 18.971], [3.136, 8.408, 20.081], [8.46, 10.113, 23.252], [7.162, 1.368, 23.631], [9.551, 9.959, 18.796], [5.128, 4.667, 17.021], [4.353, 4.86, 23.671], [0.546, 8.368, 22.145], [5.794, 8.365, 22.152], [2.852, 6.574, 15.929], [0.902, 6.221, 17.599], [6.045, 4.853, 19.942], [7.37, 3.45, 18.013], [0.63, 1.741, 15.362], [2.955, 3.889, 15.373], [6.133, 8.762, 13.959], [5.714, 6.629, 14.374], [4.396, 8.074, 18.795], [7.108, 1.839, 12.669], [3.347, 9.36, 17.849], [9.783, 8.089, 12.884], [0.124, 8.027, 15.428], [9.2, 4.547, 16.261], [3.305, 5.714, 13.441], [1.809, 8.02, 11.992], [8.594, 10.105, 17.117], [1.55, 3.427, 17.481], [0.858, 5.391, 14.61], [5.435, 8.264, 17.279], [9.472, 4.297, 14.052], [3.979, 6.858, 14.596], [5.361, 2.024, 17.058], [4.274, 9.384, 16.332], [6.474, 5.528, 12.668], [1.086, 6.687, 15.866]]}, "structure_after_r2SCAN": {"cell_angstrom": [10.5, 10.5, 29.0], "elements": "O Si Si O O Si Si O O Si O O O O O O Si Si O O O O O Si O O O O O Si O O Si Si Si O O O O O Si O Si O O Si O Si O O O O O O Si Si Si O Si O Si O O O O O Si Si Si O O O O O Hf O O O O O Hf O Hf O Hf O O O O Hf O O O O O Hf O Hf Hf O Hf O O Hf Hf O O O O Hf O O Hf O O Hf Hf O Hf Hf O Hf Hf O O O Hf O O O O Hf O Hf O O Hf Hf O O O O O O Tm O Al Tm O O O O O O O O O O Tm Al O Al Tm Al", "tags": "10001001011011011111001100001111101001110010110010011001110010110010011122221221212122121122222112222121121211221221121211111121211221122211111111111111111111111111", "positions_angstrom": [[10.021, 4.251, 9.601], [0.858, 0.258, 6.71], [0.683, 7.931, 6.362], [0.767, 7.976, 7.993], [3.775, 0.452, 15.436], [5.648, 7.048, 6.617], [1.409, 3.101, 6.776], [6.513, 7.57, 11.88], [6.904, 7.275, 5.565], [2.104, 2.168, 11.874], [9.112, 0.863, 19.584], [8.52, 2.298, 8.238], [3.579, 2.123, 11.213], [6.673, 10.089, 12.276], [2.857, 6.079, 8.082], [1.514, 0.928, 12.746], [3.141, 8.142, 10.874], [5.335, 1.154, 15.336], [10.465, 9.152, 10.412], [2.407, 8.845, 9.653], [10.346, 3.455, 6.517], [1.143, 9.414, 5.828], [5.731, 1.966, 14.064], [0.332, 7.962, 11.513], [4.306, 6.373, 5.961], [8.108, 4.556, 7.016], [7.948, 8.412, 7.649], [8.141, 2.042, 5.765], [8.079, 1.96, 10.751], [7.352, 2.412, 9.431], [8.775, 5.086, 11.853], [3.738, 6.682, 10.454], [4.859, 2.93, 10.528], [8.178, 8.204, 6.029], [6.042, 9.006, 11.208], [1.36, 10.481, 8.233], [1.685, 6.778, 5.835], [0.97, 2.376, 10.745], [6.476, 9.314, 9.677], [9.561, 2.103, 13.295], [8.206, 0.493, 6.318], [6.148, 6.028, 7.765], [9.964, 8.602, 14.347], [6.993, 0.261, 7.413], [7.696, 4.096, 14.017], [0.245, 1.097, 13.795], [1.627, 2.932, 8.362], [8.802, 3.104, 6.842], [4.534, 8.374, 14.399], [5.395, 8.51, 7.346], [6.852, 3.969, 9.268], [10.032, 10.182, 14.081], [4.296, 4.204, 9.644], [9.749, 0.4, 6.833], [2.838, 5.842, 6.488], [0.983, 3.579, 9.692], [9.376, 5.516, 10.4], [10.509, 6.617, 10.697], [6.639, 9.308, 8.082], [1.596, 1.596, 6.142], [2.677, 4.534, 13.843], [2.412, 4.269, 6.203], [4.408, 9.026, 11.336], [5.745, 1.881, 9.605], [9.667, 7.594, 5.839], [8.064, 9.692, 5.324], [3.244, 5.437, 9.55], [0.899, 9.18, 9.084], [7.376, 5.182, 8.334], [8.27, 6.088, 9.352], [1.93, 3.501, 12.82], [1.916, 4.793, 10.202], [5.19, 6.437, 21.511], [4.86, 8.186, 23.322], [3.711, 9.936, 22.896], [7.669, 4.687, 23.276], [6.552, 1.702, 19.566], [10.113, 8.189, 23.319], [7.711, 9.94, 21.316], [8.514, 8.231, 15.033], [1.048, 1.187, 21.79], [8.958, 8.042, 18.715], [6.304, 4.686, 21.798], [1.12, 8.414, 19.487], [3.714, 2.936, 22.894], [2.416, 4.692, 23.272], [3.254, 1.273, 18.33], [7.717, 6.431, 21.314], [6.137, 10.206, 15.361], [2.661, 9.934, 19.112], [5.187, 2.937, 21.503], [5.186, 9.939, 21.512], [10.439, 6.44, 21.506], [2.415, 1.187, 23.262], [10.112, 4.692, 23.323], [2.297, 6.699, 19.231], [6.336, 7.77, 19.398], [8.967, 6.437, 22.899], [6.302, 1.189, 21.801], [10.11, 1.182, 23.318], [8.966, 2.938, 22.904], [1.289, 0.95, 19.792], [2.462, 2.941, 21.31], [2.228, 1.264, 16.493], [5.726, 2.99, 18.359], [7.718, 2.937, 21.318], [3.93, 6.335, 18.177], [10.438, 2.941, 21.514], [3.88, 3.731, 18.724], [2.07, 2.776, 19.213], [10.432, 9.937, 21.501], [7.671, 8.186, 23.268], [10.513, 4.509, 17.652], [2.462, 9.934, 21.309], [2.466, 6.436, 21.31], [8.538, 2.679, 19.381], [7.396, 4.658, 15.993], [4.856, 1.191, 23.322], [7.85, 8.413, 17.036], [3.714, 6.436, 22.897], [1.436, 4.797, 19.592], [3.566, 4.704, 16.898], [7.748, 6.261, 19.245], [5.831, 3.443, 11.741], [9.248, 4.88, 19.158], [1.229, -0.17, 17.488], [1.053, 4.691, 21.795], [7.788, 6.285, 17.134], [2.419, 8.189, 23.266], [10.491, 2.75, 18.524], [3.662, 8.234, 19.731], [8.966, 9.936, 22.898], [7.668, 1.191, 23.277], [10.011, 9.901, 18.714], [5.516, 4.528, 16.693], [4.859, 4.682, 23.317], [1.052, 8.19, 21.791], [6.3, 8.188, 21.798], [3.292, 6.419, 15.664], [1.34, 6.086, 17.293], [6.552, 4.641, 19.619], [7.705, 3.284, 17.535], [0.854, 1.713, 15.145], [3.318, 3.741, 15.082], [6.634, 8.565, 13.902], [6.217, 6.299, 14.381], [4.852, 7.89, 18.389], [7.311, 1.808, 12.668], [3.724, 9.152, 17.48], [9.901, 7.966, 12.837], [0.66, 8.022, 15.217], [9.558, 4.556, 15.871], [3.802, 5.519, 13.186], [1.905, 7.985, 11.965], [8.879, 10.065, 17.136], [1.909, 3.331, 17.162], [1.285, 5.358, 14.322], [5.85, 8.196, 16.843], [9.847, 4.188, 13.726], [4.468, 6.634, 14.393], [5.431, 1.87, 16.753], [4.615, 9.263, 15.95], [6.635, 5.304, 12.48], [1.545, 6.613, 15.587]]}, "notes_on_the_results": {"known_limit": "Where our DFT code holds a lanthanide's 4f shell in the core, it uses pslibrary's PAW files with an added f projector. That projector was set by agreement with VASP, so a repeat in VASP isn't wholly independent. "}, "run_times": ["melt and quench of 2 cells with the learned potential PET-MAD, 64 runs (164 atoms): 3,037 to 5,929 s each on 4 vCPUs (AMD EPYC, Intel Xeon).", "r²SCAN relaxation in our DFT code, 127 runs (164 atoms): 94 to 840 s each on 16 vCPUs (AMD EPYC, Intel Xeon).", "HSE06 single point in our DFT code, 4 runs (164 atoms): 530 to 1,198 s each on 16 vCPUs (AMD EPYC, Intel Xeon)."]}